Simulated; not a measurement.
{"material": "amorphous B₀.₆Lu₀.₄O₁.₅ on GaN", "family": "amorphous insulators on GaN and silicon carbide", "design": {"channel": "GaN", "host": "B", "guest": "Lu", "share": 0.4, "nitrogen": 0}, "what": "one periodic stack of amorphous B₀.₆Lu₀.₄O₁.₅ and GaN(0001), with two interfaces", "formula": "Ga120Lu20B30H18N120O84", "method": "Quenched from the melt with the learned potential PET-MAD, and partly relaxed in r²SCAN with the channel's inner planes held. The barriers use this stack's line-up, HSE06 edges for the channel, and dielectric-dependent PBE0 edges for the vibrating glass. The channel is two mirrored halves, whose backs are capped with hydrogen and face each other across a gap.", "check_against_measurements": {"summary": "Barriers for holes were compared with 18 photoemission values from three groups, mostly of simple oxides on GaN. A change of insulator within one group's values was 0.63 eV off, against 1.03 eV for predicting no change, but among the metal oxides alone it was hardly better than predicting no change. Barriers for electrons failed the same check (1.6 eV off, no better than no change), and oxynitrides, the interface's own dipole and the other properties are unchecked.", "properties": {"barrier for holes": {"bar": "missed, with an error in a change of 0.63 eV, where 0.5 was allowed and predicting no change gives 1.03", "least_change_taken_as_resolved": "0.65 eV"}}, "failed": {"barrier for electrons": "an error in a change of 1.63 eV, against a bar of 0.50 and 1.60 for predicting no change"}}, "known_limit": "Against 12 measured cases on GaN and SiC, ten of this method's conduction edges were within about 0.8 eV, as often high as low. MgO's was about 3 eV too low, and that of an oxide of Al and Ti 1.5 eV too high. So a change in the barrier for electrons between insulators was no better than predicting none.", "caveats": ["By our own rule, a cell is partly crystallised if its cations' strongest Bragg peak is over half a perfect crystal's. Glassy ones have 0.15 to 0.4 of it, and some lie between.", "The hybrid's gaps of these glasses can miss those of real films by about 2 eV either way. Silica's is 9.9 eV against a measured 8.9 (Afanas'ev and Stesmans, 2000), and MgO's barriers on GaN are 2.3 eV for holes and 0.1 for electrons, against a measured 1.2 and 2.8 (Supardan and colleagues, 2019)."], "quench_ps": 14.4, "partly_crystallised": false, "strongest_bragg_peak_of_the_cations": 0.212, "barriers_ev": {"electrons": 3.091, "holes": 1.397}, "r2scan_gap_at_one_k_point_ev": 2.082, "largest_force_left_ev_angstrom": 0.115, "structure_from_learned_potential": {"lattice_angstrom": [[9.567, 5.524, 0.0], [-9.567, 5.524, 0.0], [0.0, 0.0, 45.978]], "sites_fractional": [["Ga", 0.0004, 0.5067, 0.6093], ["Ga", 0.1712, 0.8334, 0.6063], ["Ga", 0.9975, 0.001, 0.6105], ["Ga", 0.1668, 0.3355, 0.6111], ["Ga", 0.3334, 0.6647, 0.6063], ["Ga", 0.3269, 0.1698, 0.6095], ["Ga", 0.5036, 0.5039, 0.6106], ["Ga", 0.6674, 0.8343, 0.6092], ["Ga", 0.5029, 0.0045, 0.6117], ["Ga", 0.6645, 0.3305, 0.6074], ["Ga", 0.8313, 0.6626, 0.6101], ["Ga", 0.8365, 0.1668, 0.6092], ["N", 0.1688, 0.6691, 0.5943], ["N", 0.3357, 0.0037, 0.5972], ["N", 0.1604, 0.1666, 0.5957], ["N", 0.3348, 0.4983, 0.5955], ["N", 0.4998, 0.8372, 0.597], ["N", 0.497, 0.3331, 0.5963], ["N", 0.6699, 0.6695, 0.596], ["N", 0.8343, 0.0, 0.5943], ["N", 0.6678, 0.164, 0.596], ["N", 0.8305, 0.4975, 0.5949], ["N", 0.0021, 0.8335, 0.5983], ["N", 0.0009, 0.3388, 0.5972], ["Ga", 0.1665, 0.6662, 0.5523], ["Ga", 0.3349, 0.0015, 0.5536], ["Ga", 0.1652, 0.1667, 0.5536], ["Ga", 0.3335, 0.4985, 0.5534], ["Ga", 0.501, 0.8349, 0.5538], ["Ga", 0.4994, 0.3338, 0.5536], ["Ga", 0.6669, 0.6669, 0.5537], ["Ga", 0.8337, 0.0001, 0.553], ["Ga", 0.6671, 0.1658, 0.5535], ["Ga", 0.8332, 0.4997, 0.5531], ["Ga", 0.9992, 0.8336, 0.5538], ["Ga", 0.0004, 0.334, 0.5541], ["N", 0.0, 0.5, 0.5398], ["N", 0.1667, 0.8333, 0.5398], ["N", 0.0, 0.0, 0.5398], ["N", 0.1667, 0.3333, 0.5398], ["N", 0.3333, 0.6667, 0.5398], ["N", 0.3333, 0.1667, 0.5398], ["N", 0.5, 0.5, 0.5398], ["N", 0.6667, 0.8333, 0.5398], ["N", 0.5, 0.0, 0.5398], ["N", 0.6667, 0.3333, 0.5398], ["N", 0.8333, 0.6667, 0.5398], ["N", 0.8333, 0.1667, 0.5398], ["Ga", 0.0, 0.5, 0.4973], ["Ga", 0.1667, 0.8333, 0.4973], ["Ga", 0.0, 0.0, 0.4973], ["Ga", 0.1667, 0.3333, 0.4973], ["Ga", 0.3333, 0.6667, 0.4973], ["Ga", 0.3333, 0.1667, 0.4973], ["Ga", 0.5, 0.5, 0.4973], ["Ga", 0.6667, 0.8333, 0.4973], ["Ga", 0.5, 0.0, 0.4973], ["Ga", 0.6667, 0.3333, 0.4973], ["Ga", 0.8333, 0.6667, 0.4973], ["Ga", 0.8333, 0.1667, 0.4973], ["N", 0.1667, 0.6667, 0.4833], ["N", 0.3333, 1.0, 0.4833], ["N", 0.1667, 0.1667, 0.4833], ["N", 0.3333, 0.5, 0.4833], ["N", 0.5, 0.8333, 0.4833], ["N", 0.5, 0.3333, 0.4833], ["N", 0.6667, 0.6667, 0.4833], ["N", 0.8333, 1.0, 0.4833], ["N", 0.6667, 0.1667, 0.4833], ["N", 0.8333, 0.5, 0.4833], ["N", 0.0, 0.8333, 0.4833], ["N", 1.0, 0.3333, 0.4833], ["Ga", 0.1667, 0.6667, 0.4408], ["Ga", 0.3333, 1.0, 0.4408], ["Ga", 0.1667, 0.1667, 0.4408], ["Ga", 0.3333, 0.5, 0.4408], ["Ga", 0.5, 0.8333, 0.4408], ["Ga", 0.5, 0.3333, 0.4408], ["Ga", 0.6667, 0.6667, 0.4408], ["Ga", 0.8333, 1.0, 0.4408], ["Ga", 0.6667, 0.1667, 0.4408], ["Ga", 0.8333, 0.5, 0.4408], ["Ga", 0.0, 0.8333, 0.4408], ["Ga", 1.0, 0.3333, 0.4408], ["N", 0.0, 0.5, 0.4269], ["N", 0.1667, 0.8333, 0.4269], ["N", 0.0, 0.0, 0.4269], ["N", 0.1667, 0.3333, 0.4269], ["N", 0.3333, 0.6667, 0.4269], ["N", 0.3333, 0.1667, 0.4269], ["N", 0.5, 0.5, 0.4269], ["N", 0.6667, 0.8333, 0.4269], ["N", 0.5, 0.0, 0.4269], ["N", 0.6667, 0.3333, 0.4269], ["N", 0.8333, 0.6667, 0.4269], ["N", 0.8333, 0.1667, 0.4269], ["Ga", 0.0, 0.5, 0.3843], ["Ga", 0.1667, 0.8333, 0.3843], ["Ga", 0.0, 0.0, 0.3843], ["Ga", 0.1667, 0.3333, 0.3843], ["Ga", 0.3333, 0.6667, 0.3843], ["Ga", 0.3333, 0.1667, 0.3843], ["Ga", 0.5, 0.5, 0.3843], ["Ga", 0.6667, 0.8333, 0.3843], ["Ga", 0.5, 0.0, 0.3843], ["Ga", 0.6667, 0.3333, 0.3843], ["Ga", 0.8333, 0.6667, 0.3843], ["Ga", 0.8333, 0.1667, 0.3843], ["N", 0.1667, 0.6667, 0.3704], ["N", 0.3333, 1.0, 0.3704], ["N", 0.1667, 0.1667, 0.3704], ["N", 0.3333, 0.5, 0.3704], ["N", 0.5, 0.8333, 0.3704], ["N", 0.5, 0.3333, 0.3704], ["N", 0.6667, 0.6667, 0.3704], ["N", 0.8333, 1.0, 0.3704], ["N", 0.6667, 0.1667, 0.3704], ["N", 0.8333, 0.5, 0.3704], ["N", 0.0, 0.8333, 0.3704], ["N", 1.0, 0.3333, 0.3704], ["H", 0.3333, 1.0, 0.3482], ["H", 0.1667, 0.1667, 0.3482], ["H", 0.3333, 0.5, 0.3482], ["H", 0.5, 0.8333, 0.3482], ["H", 0.6667, 0.6667, 0.3482], ["H", 0.6667, 0.1667, 0.3482], ["H", 0.8333, 0.5, 0.3482], ["H", 0.0, 0.8333, 0.3482], ["H", 1.0, 0.3333, 0.3482], ["Ga", 0.9992, 0.5002, 0.0012], ["Ga", 0.1696, 0.8394, 0.0028], ["Ga", 0.9945, 0.9967, 0.0002], ["Ga", 0.1568, 0.3354, 0.9968], ["Ga", 0.3335, 0.6688, 0.0001], ["Ga", 0.3291, 0.1642, 0.0004], ["Ga", 0.4944, 0.4981, 0.0032], ["Ga", 0.6642, 0.8302, 0.9982], ["Ga", 0.5016, 0.0044, 0.002], ["Ga", 0.6589, 0.341, 0.9977], ["Ga", 0.8375, 0.6694, 0.0018], ["Ga", 0.8242, 0.1625, 0.9996], ["N", 0.1663, 0.6695, 0.0142], ["N", 0.3357, 0.0031, 0.0157], ["N", 0.1609, 0.1688, 0.0115], ["N", 0.3249, 0.4975, 0.0137], ["N", 0.5015, 0.8348, 0.0139], ["N", 0.4925, 0.3303, 0.0148], ["N", 0.6669, 0.6664, 0.014], ["N", 0.8287, 0.9977, 0.0134], ["N", 0.6662, 0.1771, 0.0135], ["N", 0.8312, 0.4993, 0.0134], ["N", 0.003, 0.838, 0.0156], ["N", 0.9914, 0.3287, 0.0137], ["Ga", 0.167, 0.6671, 0.0567], ["Ga", 0.3341, 0.0008, 0.0574], ["Ga", 0.1659, 0.1676, 0.0554], ["Ga", 0.3311, 0.4991, 0.0563], ["Ga", 0.5007, 0.8333, 0.0563], ["Ga", 0.4996, 0.3322, 0.0568], ["Ga", 0.6671, 0.6676, 0.0565], ["Ga", 0.8324, 0.9994, 0.0561], ["Ga", 0.6674, 0.1692, 0.0561], ["Ga", 0.8326, 0.499, 0.0562], ["Ga", 0.0006, 0.8343, 0.0574], ["Ga", 0.9991, 0.3321, 0.0561], ["N", 0.0, 0.5, 0.0704], ["N", 0.1667, 0.8333, 0.0704], ["N", 0.0, 0.0, 0.0704], ["N", 0.1667, 0.3333, 0.0704], ["N", 0.3333, 0.6667, 0.0704], ["N", 0.3333, 0.1667, 0.0704], ["N", 0.5, 0.5, 0.0704], ["N", 0.6667, 0.8333, 0.0704], ["N", 0.5, 0.0, 0.0704], ["N", 0.6667, 0.3333, 0.0704], ["N", 0.8333, 0.6667, 0.0704], ["N", 0.8333, 0.1667, 0.0704], ["Ga", 0.0, 0.5, 0.113], ["Ga", 0.1667, 0.8333, 0.113], ["Ga", 0.0, 0.0, 0.113], ["Ga", 0.1667, 0.3333, 0.113], ["Ga", 0.3333, 0.6667, 0.113], ["Ga", 0.3333, 0.1667, 0.113], ["Ga", 0.5, 0.5, 0.113], ["Ga", 0.6667, 0.8333, 0.113], ["Ga", 0.5, 0.0, 0.113], ["Ga", 0.6667, 0.3333, 0.113], ["Ga", 0.8333, 0.6667, 0.113], ["Ga", 0.8333, 0.1667, 0.113], ["N", 0.1667, 0.6667, 0.1269], ["N", 0.3333, 1.0, 0.1269], ["N", 0.1667, 0.1667, 0.1269], ["N", 0.3333, 0.5, 0.1269], ["N", 0.5, 0.8333, 0.1269], ["N", 0.5, 0.3333, 0.1269], ["N", 0.6667, 0.6667, 0.1269], ["N", 0.8333, 1.0, 0.1269], ["N", 0.6667, 0.1667, 0.1269], ["N", 0.8333, 0.5, 0.1269], ["N", 0.0, 0.8333, 0.1269], ["N", 1.0, 0.3333, 0.1269], ["Ga", 0.1667, 0.6667, 0.1695], ["Ga", 0.3333, 1.0, 0.1695], ["Ga", 0.1667, 0.1667, 0.1695], ["Ga", 0.3333, 0.5, 0.1695], ["Ga", 0.5, 0.8333, 0.1695], ["Ga", 0.5, 0.3333, 0.1695], ["Ga", 0.6667, 0.6667, 0.1695], ["Ga", 0.8333, 1.0, 0.1695], ["Ga", 0.6667, 0.1667, 0.1695], ["Ga", 0.8333, 0.5, 0.1695], ["Ga", 0.0, 0.8333, 0.1695], ["Ga", 1.0, 0.3333, 0.1695], ["N", 0.0, 0.5, 0.1834], ["N", 0.1667, 0.8333, 0.1834], ["N", 0.0, 0.0, 0.1834], ["N", 0.1667, 0.3333, 0.1834], ["N", 0.3333, 0.6667, 0.1834], ["N", 0.3333, 0.1667, 0.1834], ["N", 0.5, 0.5, 0.1834], ["N", 0.6667, 0.8333, 0.1834], ["N", 0.5, 0.0, 0.1834], ["N", 0.6667, 0.3333, 0.1834], ["N", 0.8333, 0.6667, 0.1834], ["N", 0.8333, 0.1667, 0.1834], ["Ga", 0.0, 0.5, 0.2259], ["Ga", 0.1667, 0.8333, 0.2259], ["Ga", 0.0, 0.0, 0.2259], ["Ga", 0.1667, 0.3333, 0.2259], ["Ga", 0.3333, 0.6667, 0.2259], ["Ga", 0.3333, 0.1667, 0.2259], ["Ga", 0.5, 0.5, 0.2259], ["Ga", 0.6667, 0.8333, 0.2259], ["Ga", 0.5, 0.0, 0.2259], ["Ga", 0.6667, 0.3333, 0.2259], ["Ga", 0.8333, 0.6667, 0.2259], ["Ga", 0.8333, 0.1667, 0.2259], ["N", 0.1667, 0.6667, 0.2399], ["N", 0.3333, 1.0, 0.2399], ["N", 0.1667, 0.1667, 0.2399], ["N", 0.3333, 0.5, 0.2399], ["N", 0.5, 0.8333, 0.2399], ["N", 0.5, 0.3333, 0.2399], ["N", 0.6667, 0.6667, 0.2399], ["N", 0.8333, 1.0, 0.2399], ["N", 0.6667, 0.1667, 0.2399], ["N", 0.8333, 0.5, 0.2399], ["N", 0.0, 0.8333, 0.2399], ["N", 1.0, 0.3333, 0.2399], ["H", 0.3333, 1.0, 0.2621], ["H", 0.1667, 0.1667, 0.2621], ["H", 0.3333, 0.5, 0.2621], ["H", 0.5, 0.8333, 0.2621], ["H", 0.6667, 0.6667, 0.2621], ["H", 0.6667, 0.1667, 0.2621], ["H", 0.8333, 0.5, 0.2621], ["H", 0.0, 0.8333, 0.2621], ["H", 1.0, 0.3333, 0.2621], ["Lu", 0.2882, 0.4437, 0.839], ["O", 0.1751, 0.0051, 0.7696], ["O", 0.4795, 0.9883, 0.8527], ["O", 0.6379, 0.3851, 0.9591], ["B", 0.3302, 0.6523, 0.8774], ["B", 0.5924, 0.3565, 0.7542], ["B", 0.5848, 0.7825, 0.8717], ["O", 0.9478, 0.9926, 0.6508], ["O", 0.7384, 0.1923, 0.8309], ["B", 0.0917, 0.8827, 0.7536], ["O", 0.8169, 0.0048, 0.7342], ["O", 0.2104, 0.5675, 0.8622], ["O", 0.1704, 0.3732, 0.799], ["O", 0.2652, 0.3308, 0.7566], ["O", 0.9155, 0.8118, 0.9192], ["Lu", 0.3659, 0.5716, 0.7626], ["O", 0.6407, 0.7033, 0.7523], ["B", 0.7358, 0.3059, 0.8426], ["B", 0.1814, 0.2682, 0.783], ["B", 0.927, 0.8165, 0.9497], ["O", 0.4492, 0.6647, 0.8632], ["O", 0.242, 0.2, 0.8015], ["O", 0.8667, 0.5141, 0.6875], ["O", 0.4552, 0.779, 0.7876], ["O", 0.3029, 0.0252, 0.8722], ["O", 0.9857, 0.6601, 0.838], ["O", 0.9476, 0.5316, 0.7462], ["O", 0.9571, 0.9465, 0.96], ["O", 0.842, 0.131, 0.649], ["B", 0.6417, 0.0502, 0.9488], ["O", 0.9648, 0.446, 0.8237], ["O", 0.3735, 0.0898, 0.8238], ["O", 0.8235, 0.6193, 0.649], ["O", 0.9504, 0.8196, 0.7572], ["Lu", 0.8054, 0.9556, 0.9253], ["O", 0.1716, 0.3405, 0.6508], ["O", 0.6534, 0.3079, 0.6473], ["O", 0.4617, 0.982, 0.7677], ["O", 0.644, 0.8939, 0.8538], ["O", 0.6397, 0.7772, 0.8977], ["B", 0.9221, 0.7059, 0.9032], ["O", 0.4343, 0.9359, 0.7026], ["O", 0.4646, 0.5794, 0.7179], ["O", 0.9772, 0.9815, 0.868], ["O", 0.6943, 0.8792, 0.6481], ["Lu", 0.8445, 0.3534, 0.7171], ["O", 0.7782, 0.0244, 0.7998], ["O", 0.5234, 0.0217, 0.9624], ["O", 0.6587, 0.8081, 0.9577], ["O", 0.3192, 0.1277, 0.961], ["Lu", 0.8041, 0.6095, 0.7476], ["O", 0.2059, 0.8718, 0.9623], ["O", 0.0396, 0.9636, 0.8133], ["O", 0.2731, 0.1479, 0.6477], ["B", 0.0732, 0.4266, 0.9447], ["O", 0.4187, 0.3109, 0.6845], ["O", 0.0719, 0.2192, 0.8532], ["O", 0.778, 0.1099, 0.96], ["O", 0.1865, 0.1465, 0.7187], ["O", 0.3424, 0.6702, 0.9603], ["B", 0.8204, 0.9961, 0.6505], ["O", 0.2073, 0.3621, 0.709], ["Lu", 0.4755, 0.3086, 0.8068], ["Lu", 0.0617, 0.18, 0.6816], ["O", 0.9239, 0.2148, 0.7074], ["Lu", 0.6056, 0.4235, 0.8768], ["B", 0.3985, 0.9768, 0.6749], ["B", 0.6088, 0.6182, 0.8182], ["O", 0.7241, 0.7306, 0.806], ["B", 0.9095, 0.573, 0.6611], ["O", 0.6625, 0.3904, 0.7281], ["O", 0.1626, 0.8499, 0.7346], ["O", 0.3545, 0.0709, 0.686], ["B", 0.8656, 0.1412, 0.7333], ["Lu", 0.8703, 0.7724, 0.8428], ["O", 0.7027, 0.6403, 0.7087], ["Lu", 0.189, 0.106, 0.8464], ["Lu", 0.8138, 0.8982, 0.7716], ["O", 0.1693, 0.5562, 0.7584], ["O", 0.6363, 0.0083, 0.9203], ["O", 0.5625, 0.4764, 0.9183], ["Lu", 0.9253, 0.242, 0.8001], ["O", 0.3459, 0.7082, 0.9038], ["O", 0.311, 0.694, 0.6931], ["O", 0.5172, 0.1824, 0.895], ["B", 0.6229, 0.1929, 0.6648], ["B", 0.9711, 0.1051, 0.8696], ["O", 0.8751, 0.1099, 0.8876], ["O", 0.0794, 0.4616, 0.9158], ["Lu", 0.3445, 0.0533, 0.7354], ["B", 0.2213, 0.2761, 0.7282], ["B", 0.3828, 0.8033, 0.712], ["O", 0.408, 0.7756, 0.7392], ["O", 0.3023, 0.851, 0.6573], ["B", 0.4401, 0.8531, 0.7653], ["O", 0.052, 0.6402, 0.7899], ["B", 0.3905, 0.0359, 0.8484], ["B", 0.5664, 0.443, 0.9471], ["O", 0.1153, 0.3415, 0.9571], ["O", 0.4894, 0.4904, 0.9632], ["Lu", 0.6715, 0.1011, 0.8796], ["O", 0.4701, 0.2399, 0.7605], ["O", 0.5191, 0.0563, 0.6534], ["O", 0.8562, 0.2278, 0.7549], ["O", 0.3158, 0.9894, 0.9208], ["B", 0.0009, 0.5814, 0.8165], ["O", 0.3124, 0.6417, 0.646], ["O", 0.5224, 0.5264, 0.6497], ["O", 0.6508, 0.352, 0.8332], ["B", 0.1167, 0.0568, 0.7908], ["B", 0.0624, 0.5751, 0.7642], ["Lu", 0.1933, 0.6989, 0.9352], ["O", 0.6657, 0.2093, 0.6916], ["B", 0.3506, 0.1831, 0.6725], ["B", 0.3015, 0.7298, 0.6645], ["O", 0.3829, 0.3261, 0.8523], ["B", 0.6031, 0.6484, 0.7251], ["O", 0.7819, 0.3408, 0.8719], ["O", 0.8229, 0.6299, 0.8833], ["Lu", 0.3505, 0.4947, 0.6765], ["Lu", 0.5807, 0.9667, 0.8138], ["Lu", 0.6416, 0.4651, 0.6798], ["O", 0.8913, 0.6972, 0.9633], ["Lu", 0.4918, 0.6516, 0.9336], ["B", 0.387, 0.0746, 0.8981], ["O", 0.0183, 0.5771, 0.6463], ["O", 0.0365, 0.5113, 0.9616], ["O", 0.0374, 0.6912, 0.9047], ["O", 0.4733, 0.5331, 0.8062], ["O", 0.6516, 0.4533, 0.7764], ["O", 0.0474, 0.1361, 0.7781], ["B", 0.2879, 0.0045, 0.9496], ["O", 0.6394, 0.5903, 0.8454], ["Lu", 0.9975, 0.516, 0.8752]]}, "structure_after_r2scan": {"lattice_angstrom": [[9.567, 5.524, 0.0], [-9.567, 5.524, 0.0], [0.0, 0.0, 45.978]], "sites_fractional": [["Ga", 0.0023, 0.5084, 0.6092], ["Ga", 0.1687, 0.8283, 0.608], ["Ga", 0.9971, 0.0015, 0.6106], ["Ga", 0.1679, 0.3347, 0.6123], ["Ga", 0.3342, 0.6632, 0.6065], ["Ga", 0.3259, 0.1664, 0.6106], ["Ga", 0.5044, 0.5027, 0.6114], ["Ga", 0.669, 0.8347, 0.6099], ["Ga", 0.5025, 0.0031, 0.6115], ["Ga", 0.664, 0.3293, 0.6082], ["Ga", 0.8306, 0.6625, 0.6109], ["Ga", 0.8351, 0.1672, 0.6085], ["N", 0.171, 0.6685, 0.5939], ["N", 0.3335, 0.0001, 0.5976], ["N", 0.1617, 0.1661, 0.5961], ["N", 0.3357, 0.4968, 0.5958], ["N", 0.501, 0.8361, 0.5971], ["N", 0.4961, 0.3307, 0.5968], ["N", 0.67, 0.6693, 0.5962], ["N", 0.8345, 0.0, 0.5941], ["N", 0.6661, 0.1638, 0.5955], ["N", 0.8301, 0.4972, 0.5953], ["N", 0.0017, 0.8332, 0.5986], ["N", 0.0025, 0.3395, 0.5975], ["Ga", 0.167, 0.6666, 0.5523], ["Ga", 0.3343, 0.0009, 0.5541], ["Ga", 0.1655, 0.1669, 0.5541], ["Ga", 0.3336, 0.4981, 0.5538], ["Ga", 0.5011, 0.8348, 0.554], ["Ga", 0.4991, 0.3334, 0.5542], ["Ga", 0.6669, 0.667, 0.554], ["Ga", 0.8336, 0.9998, 0.553], ["Ga", 0.6667, 0.1661, 0.5534], ["Ga", 0.8328, 0.4996, 0.5534], ["Ga", 0.9995, 0.8336, 0.5543], ["Ga", 0.0011, 0.3343, 0.5544], ["N", 0.0, 0.5, 0.5398], ["N", 0.1667, 0.8333, 0.5398], ["N", 0.0, 0.0, 0.5398], ["N", 0.1667, 0.3333, 0.5398], ["N", 0.3333, 0.6667, 0.5398], ["N", 0.3333, 0.1667, 0.5398], ["N", 0.5, 0.5, 0.5398], ["N", 0.6667, 0.8333, 0.5398], ["N", 0.5, 0.0, 0.5398], ["N", 0.6667, 0.3333, 0.5398], ["N", 0.8333, 0.6667, 0.5398], ["N", 0.8333, 0.1667, 0.5398], ["Ga", 0.0, 0.5, 0.4973], ["Ga", 0.1667, 0.8333, 0.4973], ["Ga", 0.0, 0.0, 0.4973], ["Ga", 0.1667, 0.3333, 0.4973], ["Ga", 0.3333, 0.6667, 0.4973], ["Ga", 0.3333, 0.1667, 0.4973], ["Ga", 0.5, 0.5, 0.4973], ["Ga", 0.6667, 0.8333, 0.4973], ["Ga", 0.5, 0.0, 0.4973], ["Ga", 0.6667, 0.3333, 0.4973], ["Ga", 0.8333, 0.6667, 0.4973], ["Ga", 0.8333, 0.1667, 0.4973], ["N", 0.1667, 0.6667, 0.4833], ["N", 0.3333, 1.0, 0.4833], ["N", 0.1667, 0.1667, 0.4833], ["N", 0.3333, 0.5, 0.4833], ["N", 0.5, 0.8333, 0.4833], ["N", 0.5, 0.3333, 0.4833], ["N", 0.6667, 0.6667, 0.4833], ["N", 0.8333, 1.0, 0.4833], ["N", 0.6667, 0.1667, 0.4833], ["N", 0.8333, 0.5, 0.4833], ["N", 0.0, 0.8333, 0.4833], ["N", 1.0, 0.3333, 0.4833], ["Ga", 0.1667, 0.6667, 0.4408], ["Ga", 0.3333, 1.0, 0.4408], ["Ga", 0.1667, 0.1667, 0.4408], ["Ga", 0.3333, 0.5, 0.4408], ["Ga", 0.5, 0.8333, 0.4408], ["Ga", 0.5, 0.3333, 0.4408], ["Ga", 0.6667, 0.6667, 0.4408], ["Ga", 0.8333, 1.0, 0.4408], ["Ga", 0.6667, 0.1667, 0.4408], ["Ga", 0.8333, 0.5, 0.4408], ["Ga", 0.0, 0.8333, 0.4408], ["Ga", 1.0, 0.3333, 0.4408], ["N", 0.0, 0.5, 0.4269], ["N", 0.1667, 0.8333, 0.4269], ["N", 0.0, 0.0, 0.4269], ["N", 0.1667, 0.3333, 0.4269], ["N", 0.3333, 0.6667, 0.4269], ["N", 0.3333, 0.1667, 0.4269], ["N", 0.5, 0.5, 0.4269], ["N", 0.6667, 0.8333, 0.4269], ["N", 0.5, 0.0, 0.4269], ["N", 0.6667, 0.3333, 0.4269], ["N", 0.8333, 0.6667, 0.4269], ["N", 0.8333, 0.1667, 0.4269], ["Ga", 0.0, 0.5, 0.3843], ["Ga", 0.1667, 0.8333, 0.3843], ["Ga", 0.0, 0.0, 0.3843], ["Ga", 0.1667, 0.3333, 0.3843], ["Ga", 0.3333, 0.6667, 0.3843], ["Ga", 0.3333, 0.1667, 0.3843], ["Ga", 0.5, 0.5, 0.3843], ["Ga", 0.6667, 0.8333, 0.3843], ["Ga", 0.5, 0.0, 0.3843], ["Ga", 0.6667, 0.3333, 0.3843], ["Ga", 0.8333, 0.6667, 0.3843], ["Ga", 0.8333, 0.1667, 0.3843], ["N", 0.1667, 0.6667, 0.3704], ["N", 0.3333, 1.0, 0.3704], ["N", 0.1667, 0.1667, 0.3704], ["N", 0.3333, 0.5, 0.3704], ["N", 0.5, 0.8333, 0.3704], ["N", 0.5, 0.3333, 0.3704], ["N", 0.6667, 0.6667, 0.3704], ["N", 0.8333, 1.0, 0.3704], ["N", 0.6667, 0.1667, 0.3704], ["N", 0.8333, 0.5, 0.3704], ["N", 0.0, 0.8333, 0.3704], ["N", 1.0, 0.3333, 0.3704], ["H", 0.3333, 1.0, 0.3482], ["H", 0.1667, 0.1667, 0.3482], ["H", 0.3333, 0.5, 0.3482], ["H", 0.5, 0.8333, 0.3482], ["H", 0.6667, 0.6667, 0.3482], ["H", 0.6667, 0.1667, 0.3482], ["H", 0.8333, 0.5, 0.3482], ["H", 0.0, 0.8333, 0.3482], ["H", 1.0, 0.3333, 0.3482], ["Ga", 0.0017, 0.4999, 0.0007], ["Ga", 0.1716, 0.8381, 0.0026], ["Ga", 0.9962, 0.995, 0.0002], ["Ga", 0.1591, 0.3347, 0.9969], ["Ga", 0.3361, 0.6678, 0.0002], ["Ga", 0.3305, 0.1626, 0.0002], ["Ga", 0.4961, 0.4962, 0.003], ["Ga", 0.6661, 0.8289, 0.9985], ["Ga", 0.5041, 0.0035, 0.0019], ["Ga", 0.6609, 0.3394, 0.998], ["Ga", 0.8388, 0.668, 0.002], ["Ga", 0.8268, 0.1619, 0.9998], ["N", 0.1686, 0.6687, 0.0142], ["N", 0.3378, 0.002, 0.0157], ["N", 0.1626, 0.1677, 0.0115], ["N", 0.3272, 0.4963, 0.0138], ["N", 0.5036, 0.8341, 0.0141], ["N", 0.4939, 0.3285, 0.0149], ["N", 0.6682, 0.6647, 0.0142], ["N", 0.8309, 0.9966, 0.0137], ["N", 0.6685, 0.1761, 0.0138], ["N", 0.8335, 0.4983, 0.0135], ["N", 0.005, 0.8369, 0.0157], ["N", 0.9938, 0.3288, 0.0137], ["Ga", 0.1672, 0.667, 0.0565], ["Ga", 0.3344, 0.0007, 0.0572], ["Ga", 0.1661, 0.1675, 0.0553], ["Ga", 0.3314, 0.4989, 0.0562], ["Ga", 0.5008, 0.8333, 0.0563], ["Ga", 0.4996, 0.332, 0.0567], ["Ga", 0.6672, 0.6673, 0.0565], ["Ga", 0.8326, 0.9993, 0.0561], ["Ga", 0.6676, 0.1691, 0.0561], ["Ga", 0.833, 0.4988, 0.0561], ["Ga", 0.0009, 0.8343, 0.0573], ["Ga", 0.9992, 0.3322, 0.056], ["N", 0.0, 0.5, 0.0704], ["N", 0.1667, 0.8333, 0.0704], ["N", 0.0, 0.0, 0.0704], ["N", 0.1667, 0.3333, 0.0704], ["N", 0.3333, 0.6667, 0.0704], ["N", 0.3333, 0.1667, 0.0704], ["N", 0.5, 0.5, 0.0704], ["N", 0.6667, 0.8333, 0.0704], ["N", 0.5, 0.0, 0.0704], ["N", 0.6667, 0.3333, 0.0704], ["N", 0.8333, 0.6667, 0.0704], ["N", 0.8333, 0.1667, 0.0704], ["Ga", 0.0, 0.5, 0.113], ["Ga", 0.1667, 0.8333, 0.113], ["Ga", 0.0, 0.0, 0.113], ["Ga", 0.1667, 0.3333, 0.113], ["Ga", 0.3333, 0.6667, 0.113], ["Ga", 0.3333, 0.1667, 0.113], ["Ga", 0.5, 0.5, 0.113], ["Ga", 0.6667, 0.8333, 0.113], ["Ga", 0.5, 0.0, 0.113], ["Ga", 0.6667, 0.3333, 0.113], ["Ga", 0.8333, 0.6667, 0.113], ["Ga", 0.8333, 0.1667, 0.113], ["N", 0.1667, 0.6667, 0.1269], ["N", 0.3333, 1.0, 0.1269], ["N", 0.1667, 0.1667, 0.1269], ["N", 0.3333, 0.5, 0.1269], ["N", 0.5, 0.8333, 0.1269], ["N", 0.5, 0.3333, 0.1269], ["N", 0.6667, 0.6667, 0.1269], ["N", 0.8333, 1.0, 0.1269], ["N", 0.6667, 0.1667, 0.1269], ["N", 0.8333, 0.5, 0.1269], ["N", 0.0, 0.8333, 0.1269], ["N", 1.0, 0.3333, 0.1269], ["Ga", 0.1667, 0.6667, 0.1695], ["Ga", 0.3333, 1.0, 0.1695], ["Ga", 0.1667, 0.1667, 0.1695], ["Ga", 0.3333, 0.5, 0.1695], ["Ga", 0.5, 0.8333, 0.1695], ["Ga", 0.5, 0.3333, 0.1695], ["Ga", 0.6667, 0.6667, 0.1695], ["Ga", 0.8333, 1.0, 0.1695], ["Ga", 0.6667, 0.1667, 0.1695], ["Ga", 0.8333, 0.5, 0.1695], ["Ga", 0.0, 0.8333, 0.1695], ["Ga", 1.0, 0.3333, 0.1695], ["N", 0.0, 0.5, 0.1834], ["N", 0.1667, 0.8333, 0.1834], ["N", 0.0, 0.0, 0.1834], ["N", 0.1667, 0.3333, 0.1834], ["N", 0.3333, 0.6667, 0.1834], ["N", 0.3333, 0.1667, 0.1834], ["N", 0.5, 0.5, 0.1834], ["N", 0.6667, 0.8333, 0.1834], ["N", 0.5, 0.0, 0.1834], ["N", 0.6667, 0.3333, 0.1834], ["N", 0.8333, 0.6667, 0.1834], ["N", 0.8333, 0.1667, 0.1834], ["Ga", 0.0, 0.5, 0.2259], ["Ga", 0.1667, 0.8333, 0.2259], ["Ga", 0.0, 0.0, 0.2259], ["Ga", 0.1667, 0.3333, 0.2259], ["Ga", 0.3333, 0.6667, 0.2259], ["Ga", 0.3333, 0.1667, 0.2259], ["Ga", 0.5, 0.5, 0.2259], ["Ga", 0.6667, 0.8333, 0.2259], ["Ga", 0.5, 0.0, 0.2259], ["Ga", 0.6667, 0.3333, 0.2259], ["Ga", 0.8333, 0.6667, 0.2259], ["Ga", 0.8333, 0.1667, 0.2259], ["N", 0.1667, 0.6667, 0.2399], ["N", 0.3333, 1.0, 0.2399], ["N", 0.1667, 0.1667, 0.2399], ["N", 0.3333, 0.5, 0.2399], ["N", 0.5, 0.8333, 0.2399], ["N", 0.5, 0.3333, 0.2399], ["N", 0.6667, 0.6667, 0.2399], ["N", 0.8333, 1.0, 0.2399], ["N", 0.6667, 0.1667, 0.2399], ["N", 0.8333, 0.5, 0.2399], ["N", 0.0, 0.8333, 0.2399], ["N", 1.0, 0.3333, 0.2399], ["H", 0.3333, 1.0, 0.2621], ["H", 0.1667, 0.1667, 0.2621], ["H", 0.3333, 0.5, 0.2621], ["H", 0.5, 0.8333, 0.2621], ["H", 0.6667, 0.6667, 0.2621], ["H", 0.6667, 0.1667, 0.2621], ["H", 0.8333, 0.5, 0.2621], ["H", 0.0, 0.8333, 0.2621], ["H", 1.0, 0.3333, 0.2621], ["Lu", 0.2914, 0.4293, 0.84], ["O", 0.1935, 0.9962, 0.7708], ["O", 0.4958, 0.9803, 0.8538], ["O", 0.6402, 0.3799, 0.9595], ["B", 0.3444, 0.6497, 0.877], ["B", 0.6204, 0.3542, 0.7544], ["B", 0.5997, 0.7804, 0.8717], ["O", 0.9522, 0.0073, 0.6504], ["O", 0.7509, 0.188, 0.8301], ["B", 0.1088, 0.8788, 0.7538], ["O", 0.8174, 0.9895, 0.7346], ["O", 0.2236, 0.5638, 0.8622], ["O", 0.1689, 0.3508, 0.8013], ["O", 0.2808, 0.3302, 0.7586], ["O", 0.927, 0.808, 0.9195], ["Lu", 0.4015, 0.5742, 0.7629], ["O", 0.6395, 0.7001, 0.753], ["B", 0.75, 0.3011, 0.8426], ["B", 0.1922, 0.2574, 0.7843], ["B", 0.9337, 0.8121, 0.9498], ["O", 0.464, 0.6665, 0.8629], ["O", 0.2575, 0.1927, 0.8022], ["O", 0.8762, 0.5062, 0.6849], ["O", 0.4769, 0.779, 0.7876], ["O", 0.3199, 0.0192, 0.8724], ["O", 0.9919, 0.6512, 0.8357], ["O", 0.9968, 0.524, 0.7388], ["O", 0.9622, 0.9421, 0.9603], ["O", 0.8273, 0.1309, 0.6476], ["B", 0.6491, 0.0488, 0.9489], ["O", 0.9794, 0.4384, 0.8241], ["O", 0.3977, 0.0893, 0.8244], ["O", 0.8241, 0.6241, 0.6501], ["O", 0.9673, 0.8158, 0.7575], ["Lu", 0.813, 0.9504, 0.9259], ["O", 0.1796, 0.3354, 0.6517], ["O", 0.6578, 0.3072, 0.648], ["O", 0.4793, 0.9783, 0.767], ["O", 0.6654, 0.8913, 0.8538], ["O", 0.6502, 0.7746, 0.8984], ["B", 0.9353, 0.7045, 0.9029], ["O", 0.4514, 0.9332, 0.7022], ["O", 0.4971, 0.562, 0.7153], ["O", 0.9953, 0.9777, 0.869], ["O", 0.6999, 0.8785, 0.6487], ["Lu", 0.8629, 0.3405, 0.7128], ["O", 0.7948, 0.0188, 0.7995], ["O", 0.5303, 0.0201, 0.9626], ["O", 0.6633, 0.8049, 0.9584], ["O", 0.3208, 0.1239, 0.9611], ["Lu", 0.854, 0.5981, 0.749], ["O", 0.2115, 0.8687, 0.9624], ["O", 0.0559, 0.9575, 0.8142], ["O", 0.2737, 0.1381, 0.6493], ["B", 0.0782, 0.4261, 0.9447], ["O", 0.4311, 0.3052, 0.6839], ["O", 0.101, 0.2202, 0.8583], ["O", 0.7845, 0.1089, 0.9605], ["O", 0.2113, 0.1466, 0.721], ["O", 0.349, 0.6672, 0.9607], ["B", 0.8201, 0.0034, 0.6506], ["O", 0.2233, 0.3587, 0.7107], ["Lu", 0.4937, 0.3078, 0.8066], ["Lu", 0.0912, 0.1691, 0.683], ["O", 0.936, 0.1916, 0.7053], ["Lu", 0.6138, 0.4182, 0.8767], ["B", 0.409, 0.9721, 0.6751], ["B", 0.6211, 0.6127, 0.8188], ["O", 0.7365, 0.7247, 0.8064], ["B", 0.916, 0.5807, 0.6602], ["O", 0.6926, 0.3836, 0.7286], ["O", 0.1779, 0.8455, 0.7344], ["O", 0.3646, 0.0648, 0.6867], ["B", 0.8737, 0.1259, 0.7318], ["Lu", 0.8841, 0.7707, 0.8428], ["O", 0.7416, 0.642, 0.7137], ["Lu", 0.2068, 0.1005, 0.847], ["Lu", 0.8241, 0.886, 0.7716], ["O", 0.2025, 0.5634, 0.7654], ["O", 0.6465, 0.007, 0.9205], ["O", 0.5673, 0.4712, 0.9183], ["Lu", 0.9339, 0.2348, 0.7977], ["O", 0.3568, 0.702, 0.9039], ["O", 0.3299, 0.691, 0.693], ["O", 0.5321, 0.1786, 0.8955], ["B", 0.6311, 0.1893, 0.6641], ["B", 0.9925, 0.1024, 0.872], ["O", 0.8915, 0.1051, 0.8889], ["O", 0.0849, 0.4598, 0.9158], ["Lu", 0.3637, 0.0495, 0.7366], ["B", 0.2409, 0.2756, 0.7303], ["B", 0.4035, 0.8018, 0.7118], ["O", 0.4288, 0.7715, 0.7387], ["O", 0.3102, 0.8462, 0.6582], ["B", 0.4611, 0.8503, 0.7648], ["O", 0.0204, 0.6032, 0.7857], ["B", 0.41, 0.0313, 0.8488], ["B", 0.5695, 0.438, 0.9471], ["O", 0.1185, 0.34, 0.9575], ["O", 0.4921, 0.4857, 0.9632], ["Lu", 0.6897, 0.0994, 0.8796], ["O", 0.4931, 0.2417, 0.7603], ["O", 0.5243, 0.0535, 0.6527], ["O", 0.8712, 0.2214, 0.7521], ["O", 0.3283, 0.9875, 0.9214], ["B", 0.9991, 0.5651, 0.815], ["O", 0.3091, 0.6324, 0.6458], ["O", 0.5287, 0.5271, 0.6503], ["O", 0.6679, 0.3513, 0.8336], ["B", 0.1317, 0.0483, 0.7912], ["B", 0.0839, 0.5628, 0.7627], ["Lu", 0.2054, 0.6992, 0.9345], ["O", 0.6763, 0.1978, 0.6905], ["B", 0.3612, 0.1763, 0.673], ["B", 0.3095, 0.725, 0.6648], ["O", 0.3999, 0.3228, 0.8529], ["B", 0.63, 0.6424, 0.7266], ["O", 0.7977, 0.3334, 0.8717], ["O", 0.8351, 0.6255, 0.8834], ["Lu", 0.3584, 0.4941, 0.6776], ["Lu", 0.5983, 0.9626, 0.8143], ["Lu", 0.6509, 0.4714, 0.6821], ["O", 0.894, 0.6927, 0.9638], ["Lu", 0.4989, 0.6484, 0.9336], ["B", 0.4017, 0.0707, 0.8984], ["O", 0.0299, 0.6042, 0.6439], ["O", 0.0445, 0.5139, 0.9615], ["O", 0.0531, 0.6938, 0.9035], ["O", 0.4875, 0.5249, 0.8061], ["O", 0.6821, 0.4506, 0.7765], ["O", 0.0626, 0.1239, 0.7775], ["B", 0.2935, 0.0017, 0.9496], ["O", 0.6499, 0.5877, 0.8463], ["Lu", 0.0102, 0.514, 0.8743]]}, "definitions": "The barrier for holes is the channel's valence edge less the insulator's, and that for electrons is the insulator's conduction edge less the channel's. By our own rule, the glass's valence edge passes over one filled level for every 20 anions, which in oxides usually puts it 0.2 to 0.7 eV under the highest, and with nitrogen can put it further. Its conduction edge passes over up to as many empty levels that are spread over fewer than ten atoms.", "run_times": ["r²SCAN and HSE06 on the channel's crystal (4 atoms): 11 s on 16 vCPUs (Intel Xeon).", "melt, quench and vibrations of the glass with PET-MAD, 6 runs (120 atoms): 993 to 2,973 s each on 4 vCPUs (AMD EPYC, Intel Xeon).", "r²SCAN relaxation of the glass in the DFT code, 6 runs (120 atoms): 394 to 1,759 s each on 16 vCPUs (Intel Xeon).", "levels of the glass in the DFT code, once with HSE06 and twice with dielectric-dependent PBE0, 6 runs (120 atoms): 572 to 1,559 s each on 16 vCPUs (Intel Xeon).", "melt and quench of the insulator on the channel with PET-MAD, 10 runs (302 atoms): 562 to 1,862 s each on 16 vCPUs (AMD EPYC, Intel Xeon).", "r²SCAN relaxation of the stack in the DFT code, 10 runs (392 atoms): 694 to 1,158 s each on 16 vCPUs (Intel Xeon)."]}